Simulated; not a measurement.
{"material": "amorphous Zn₄₂Ge₂₉W₂₀Ga₉ oxide", "nominal_atomic_percent": {"Ga": 3.29, "Ge": 10.6, "O": 63.44, "W": 7.31, "Zn": 15.36}, "how_its_cells_were_made": "The learned potential PET-MAD-S 1.6 cooled 6 melts of about 100 atoms (starting temperature 2900 to 3800 K) at 64 to 83 K/ps, with its pressure corrected to DFT's, to 45% of their starting temperature, and then to 300 K in a few ps. VASP, in r²SCAN+rVV10 without spin, then relaxed each glass's atoms and volume at 0 K. Springs kept the hot anions from pairing. So fast a quench leaves more disorder than a real glass has, and the composition may really crystallise or unmix.", "cell": "Number 2 of 6. One cell's values scatter about the glass's.", "atoms_in_the_cell": {"Ga": 2, "Ge": 11, "O": 65, "W": 8, "Zn": 16}, "structure": {"method": "A learned potential's quench, last relaxed in r²SCAN+rVV10 by our DFT code.", "cubic_cell_side_angstrom": 11.14, "positions_angstrom": {"Ga": [[9.75, 2.41, 0.25], [5.45, 0.18, 8.14]], "Ge": [[4.83, 2.74, 4.68], [3.8, 9.05, 7.51], [0.1, 0.13, 5.66], [8.23, 6.56, 10.29], [6.92, 4.68, 6.32], [6.94, 3.61, 11.05], [6.85, 7.72, 7.39], [1.4, 2.52, 0.86], [9.69, 5.67, 4.68], [2.59, 9.31, 4.58], [10.8, 4.93, 9.74]], "O": [[1.19, 5.75, 10.0], [8.31, 2.56, 4.43], [7.75, 3.47, 7.19], [7.63, 5.22, 0.25], [2.82, 8.54, 8.84], [9.6, 1.41, 7.71], [0.42, 2.16, 10.58], [5.76, 4.2, 5.11], [10.03, 9.51, 2.35], [1.23, 10.8, 2.16], [6.28, 6.0, 7.32], [10.83, 6.51, 5.77], [3.14, 8.38, 6.03], [8.15, 2.53, 10.31], [3.88, 3.5, 3.43], [10.04, 5.11, 3.07], [3.76, 6.33, 4.48], [10.39, 4.01, 5.34], [4.13, 4.53, 7.88], [6.25, 2.86, 1.37], [9.9, 9.98, 9.43], [1.74, 10.67, 5.29], [2.9, 1.69, 1.21], [1.62, 4.26, 1.16], [6.47, 6.17, 3.12], [1.17, 9.27, 10.8], [3.21, 3.61, 10.47], [3.94, 10.77, 7.24], [7.07, 8.86, 2.81], [5.87, 1.71, 3.68], [5.46, 8.67, 7.88], [6.87, 7.21, 9.44], [1.48, 7.97, 4.18], [9.47, 5.99, 9.17], [1.15, 10.99, 8.42], [0.37, 8.04, 8.15], [0.72, 1.62, 6.31], [2.01, 5.87, 6.77], [4.63, 8.54, 0.55], [9.96, 0.6, 0.77], [2.28, 6.99, 1.13], [10.47, 0.57, 4.12], [5.07, 0.1, 1.42], [4.96, 10.59, 9.81], [10.2, 4.29, 0.1], [7.33, 9.83, 0.16], [9.04, 7.28, 0.53], [4.25, 5.08, 1.32], [6.53, 8.01, 5.53], [2.49, 2.25, 8.27], [0.28, 2.22, 2.22], [8.42, 8.42, 7.44], [5.74, 4.07, 9.9], [3.71, 9.86, 3.45], [8.05, 5.68, 5.38], [3.65, 6.28, 10.0], [9.06, 7.36, 3.95], [7.18, 0.23, 7.81], [1.44, 5.03, 4.11], [10.28, 10.03, 6.38], [4.19, 2.0, 6.05], [8.69, 2.98, 1.76], [11.06, 3.88, 8.37], [5.27, 1.89, 8.77], [8.19, 0.45, 2.66]], "W": [[2.79, 5.5, 0.35], [2.09, 6.38, 4.99], [10.66, 0.01, 2.33], [7.26, 7.53, 3.95], [5.57, 10.03, 0.24], [7.58, 2.04, 2.92], [0.45, 9.55, 9.19], [3.92, 3.12, 8.89]], "Zn": [[9.28, 5.45, 1.43], [0.33, 1.83, 8.42], [8.52, 8.95, 1.36], [2.62, 1.07, 6.59], [2.88, 8.4, 10.93], [4.34, 2.91, 1.59], [8.88, 10.54, 7.74], [5.38, 5.85, 9.2], [10.16, 8.07, 6.67], [4.79, 5.26, 3.24], [7.83, 1.96, 8.47], [2.03, 6.74, 8.53], [0.32, 4.76, 6.77], [0.08, 3.59, 3.51], [9.32, 2.59, 6.2], [3.2, 0.04, 2.21]]}}, "density": {"method": "The volume that VASP's r²SCAN+rVV10 gave after the learned potential's quench.", "known_error": "It was 4% from the measured density (root mean square) in 45 oxide glasses and dense films.", "g_per_cm3": 5.4}, "thermal_conductivity": {"method": "Calculated by the harmonic theory of Allen and Feldman, in r²SCAN+rVV10 without spin, by our plane-wave PAW DFT code. That relaxed the cell's atoms again at its volume, to 0.003 eV/Å, and found its force constants by perturbation theory, at 500 eV and Γ. They were interpolated to 4×4×4 wavevectors, with the long-ranged forces of the Born charges. A mode's diffusivity sums its couplings to the others by the heat flux, and we gave that sum's delta function a Gaussian's standard deviation of 1 meV, which is four spacings of the lower half of the modes. The modes have Bose–Einstein statistics, and the structure is frozen at every temperature. Anharmonicity, the long free paths of sound waves, any electrons' heat and a film's interfaces are left out.", "known_error": "It usually reads low, and it failed its check on films. For about 55 bulk oxide glasses at room temperature, it gave a median 0.8 of the measured value, and 0.65 to 1.1 for eight in ten. About a quarter of those were measured as diffusivities, which we multiplied by our own heat capacities. For 19 oxide and nitride films the median was 0.8 too, but that range was 0.5 to 1.6, and it predicted the changes between one laboratory's films no better than assuming none. In–Zn and In–Ga–Zn oxides read 0.45 to 0.75, and no oxide of Hf or Zr could be checked. Other temperatures are nearly unchecked, and the cold values can be much lower still, as Si₃N₄'s was at 100 K.", "at_300_k_w_per_m_k": 0.566, "along_x_y_and_z_at_300_k_w_per_m_k": [0.611, 0.542, 0.546], "by_temperature_w_per_m_k": {"100 K": 0.346, "150 K": 0.438, "200 K": 0.497, "250 K": 0.537, "300 K": 0.566, "400 K": 0.605, "500 K": 0.629, "600 K": 0.643}}, "dielectric_response": {"method": "Perturbation theory in r²SCAN+rVV10 by our DFT code, on a shifted 2×2×2 mesh, with the ions' part from the harmonic modes at Γ. One soft mode can dominate that part in a cell.", "known_error": "These weren't themselves checked against measurements. In 356 oxide cells both constants were a median 2% above those of a method in VASP, whose static constant erred by about 25% against measured oxides. That one was 1.6 to 1.8 times too high for five of nine films with much La or Zr, and only 0.4 to 0.6 of the four highest measured constants, those of Nb₂O₅, SrTa₂O₆, LaLuO₃ and a bismuth borate.", "electronic_dielectric_constant": 3.43, "static_dielectric_constant": 9.79, "mean_born_charges_e": {"Ga": 3.25, "Ge": 3.44, "O": -1.81, "W": 4.62, "Zn": 2.29}}, "run_times": ["r²SCAN+rVV10 relaxation, perturbation theory with a field and Allen–Feldman sums in our DFT code (102 atoms): 720 s on 16 vCPUs (AMD EPYC)."]}